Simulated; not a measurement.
{"formula": "Rb3Np2ZrSe6", "space_group": "C2/m", "property": "plasma frequency and Fermi velocity", "method": {"name": "r²SCAN+rVV10", "program": "The DFT code and BoltzTraP2 26.3.1", "known_error": "In our tests on 28 metals, its plasma frequencies missed the measured ones by 13% in the median and were mostly too high, most of all in the magnets Fe and FeSn, at 1.7 and 2.6 times the measured."}, "notes": ["BoltzTraP2 interpolated the bands from 438 irreducible k-points. The sums over the Fermi surface are at 300 K, without spin–orbit coupling. The plasma frequency is Drude's, unscreened. All electrons are taken to have one mean free path λ, which isn't calculated. Correlations that make electrons heavier are left out.", "In reality an actinide's 5f bands are much changed by spin–orbit coupling and by correlation, which are left out, so these figures are only a rough guide wherever those bands reach the Fermi level.", "These are the figures of the magnetic order that is given, and can change much with that order.", "The remaining notes are on the crystal's structure and ground state.", "A partly filled 5f shell has several states in r²SCAN, and a calculation can end in one that is up to 0.1 eV per atom above the lowest, with another gap and another ranking of the magnetic orders. In our tests, r²SCAN's volumes for metals with moments on uranium, plutonium or americium ran from 6% too small to 15% too large.", "The ground state's moments on neptunium are the spins alone, without the orbital moments that spin–orbit coupling brings. The real moments on neptunium, and their order, may be quite different, and in many such metals they vanish.", "DFT can miss strong correlation in the 5f bands of neptunium, so the real states at the Fermi level may be quite different.", "r²SCAN+rVV10 can give a metal moments that are too large, or that the real one lacks, and can choose the wrong order."], "caution": "The crystal's structure or ground state is in some doubt; see the notes after the results.", "values": {"plasma_frequency_eV": 0.94, "rms_fermi_velocity_1e5_m_per_s": 1.93, "resistivity_times_mean_free_path_1e-16_ohm_m2": 135, "lowest_plasma_frequency_eV": 0.62, "highest_plasma_frequency_eV": 1.31, "resistivity_times_mean_free_path_along_best_axis_1e-16_ohm_m2": 84.7, "resistivity_times_mean_free_path_along_worst_axis_1e-16_ohm_m2": 246, "spin_polarisation_of_current_percent": 100}, "structure": {"cell": {"a": 7.31, "b": 12.53, "c": 8.269, "beta": 106.65}, "sites": [["Rb", "2a", 0, 0, 0], ["Rb", "4g", 0, 0.3303, 0], ["Np", "4h", 0, 0.1702, 0.5], ["Zr", "2d", 0, 0.5, 0.5], ["Se", "4i", 0.2523, 0, 0.6971], ["Se", "8j", 0.2274, 0.3414, 0.7002]], "relaxed_in": "r²SCAN+rVV10", "starting_structure": "a calculated one from the Alexandria database"}, "ground_state": {"method": "r²SCAN+rVV10", "program": "dft", "energy_above_hull_meV_per_atom": 30, "magnetic_order": "ferromagnetic", "kind_of_order_is_decided_in_this_method": false}, "notes_on_the_results": {"notes": ["The plasma frequency is 1.31 eV along a, 0.74 along b and 0.62 normal to the ab plane, with a root mean square of 0.94.", "The resistivity times λ is 84.7 × 10⁻¹⁶ Ω m² at 4° from a, 159 along b and 246 at 4° from the normal to the ab plane, with a harmonic mean of 135.", "The mean plasma frequency is 0.94 eV for the majority spin and 0.01 eV for the minority spin, which add in squares. In these sums the two spins have 0.27 and 0.00 states per eV and atom. With one relaxation time, the current's spin polarisation is 100%, in favour of the majority spin.", "The remaining notes are on the crystal's structure and ground state.", "The magnetic order is undecided, since the lowest states are too close to rank with confidence."]}, "run_times": {"this_property": ["r²SCAN+rVV10 single point with band energies, 5 runs (12 atoms, 294 k-points, spin-polarised): from 3.1 min (bands at 63 k-points) to 6.8 min (bands at 320 k-points) on 16 vCPUs (Intel Xeon), summing to 23 min.", "BoltzTraP2, band interpolation and Boltzmann transport, 3 runs (12 atoms, 5 bands): from 2 s (63 irreducible k-points) to 4 s (185 irreducible k-points) on 4 vCPUs, summing to 9 s.", "Together these used 6.1 vCPU-hours."]}}